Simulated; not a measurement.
{"formula": "SrAgTeF", "space_group": "P4/nmm", "property": "effective masses", "method": {"name": "r²SCAN without spin–orbit coupling or phonons, as the bare bands' conductivity masses, averaged over each edge's carriers at 300 K", "program": "The DFT code and BoltzTraP2 26.3.1", "known_error": "In our tests against HSE06 with spin–orbit coupling, r²SCAN's mean masses were 8% off for the electrons of 12 semiconductors and 13% off for the holes of nine, which were mostly too light."}, "notes": ["A carrier's mass is the harmonic mean over directions.", "The distance to the next band is the least at one k-point, among the states within 0.1 eV of the edge.", "Spin–orbit coupling on its heavy atoms can change the masses markedly.", "Spin–orbit coupling splits a degenerate valence top, and can make the holes' density-of-states mass lighter.", "Values are capped at 50 mₑ. A heavier mass is only rough, and the interpolation's noise can make it far too light.", "The remaining notes are on the crystal's structure and ground state.", "r²SCAN puts Cu's and Ag's filled d levels too high, so such a compound's gap is typically 0.6 to 1.1 eV too narrow, and can close.", "With spin–orbit coupling a gap in r²SCAN is usually too narrow, so it needn't be nearer the real one than the gap without."], "structure": {"origin_choice": 2, "cell": {"a": 4.333, "c": 9.692}, "sites": [["Ag", "2a", 0.75, 0.25, 0], ["Sr", "2c", 0.25, 0.25, 0.3656], ["Te", "2c", 0.25, 0.25, 0.8013], ["F", "2b", 0.75, 0.25, 0.5]], "relaxed_in": "r²SCAN", "starting_structure": "a calculated one from the Materials Project"}, "values": {"electron_mass_mₑ": 0.28, "electron_masses_by_direction_mₑ": {"in the ab plane": 0.25, "along c": 0.34}, "electron_density_of_states_mass_mₑ": 0.27, "effective_density_of_conduction_states_at_300_K_per_cm3": 3.5e+18, "conduction_bottom_at": "Γ", "distance_to_the_next_conduction_band_eV": 1.18, "hole_mass_mₑ": 0.69, "hole_masses_by_direction_mₑ": {"in the ab plane": 0.46, "along c": "over 50"}, "hole_density_of_states_mass_mₑ": 3.7, "effective_density_of_valence_states_at_300_K_per_cm3": 1.8e+20, "valence_top_at": "Γ", "distance_to_the_next_valence_band_eV": 0.0}, "ground_state": {"method": "r²SCAN", "program": "dft", "energy_above_hull_meV_per_atom": 0, "magnetic_order": "none"}, "notes_on_the_results": {"notes": ["Holes, whose edge lies at Γ: 0.46 mₑ in the ab plane and 130 along c, with a harmonic mean of 0.69. Their density-of-states mass, with all bands and valleys, is 3.74 mₑ. Two bands meet at the edge."]}, "run_times": {"this_property": ["r²SCAN single point with band energies, 3 runs (8 atoms, 64 k-points): from 11 s (bands at 40 k-points) to 20 s (bands at 120 k-points) on 4 vCPUs (Intel Xeon), summing to 43 s.", "r²SCAN single point with band energies, 4 runs (8 atoms, 64 k-points): from 9 s (bands at 252 k-points) to 14 s (bands at 248 k-points) on 16 vCPUs, summing to 48 s.", "BoltzTraP2, band interpolation and Boltzmann transport (8 atoms, 3 bands, 636 irreducible k-points): 15 s on 4 vCPUs (Intel Xeon).", "Together these used 17 vCPU-minutes."]}}